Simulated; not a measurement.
{"formula": "La3MoN5", "space_group": "I4/mcm", "property": "surface energy and band edges", "of": {"face": "(1 0 0)", "termination": "La, with 2 N at 1.20 Å beneath it as cut"}, "method": {"name": "r²SCAN on a slab, with HSE06 for the band edges that are marked so", "program": "dft", "known_error": "In our tests on ten faces, ionisation energies were on average 0.4 eV off in HSE06 and 0.8 in r²SCAN, and up to 1.1 and 1.7 too low (MgO), and seven faces' affinities 0.3 and 0.4 eV off on average, and up to 0.9 and 1.2; the surface energy is untested."}, "notes": ["The cut isn't flat, but goes round some atoms.", "The cut breaks 34.4 La–N (2.55 to 2.91 Å) bonds per nm², for the two new faces together.", "The slab is bare and stoichiometric. A learned potential (PET-OMat) chose its cut and starting positions, from which r²SCAN relaxed it, with its middle held. A reconstruction may have been missed."], "caution": "Some of these results are doubtful; see the notes after them.", "values": {"surface_energy_J_per_m2": null, "ionisation_energy_eV": 1.86, "electron_affinity_eV": 0.86, "ionisation_energy_hse06_eV": 2.13, "electron_affinity_hse06_eV": 0.62, "gap_at_face_eV": 1.0, "tensile_surface_stress_averaged_over_directions_N_per_m": 1.2, "outer_atoms_move_out_from_slab_middle_A": {"La": -0.38}}, "structure": {"cell": {"a": 6.937, "c": 11.738}, "sites": [["La", "4a", 0, 0, 0.25], ["La", "8h", 0.1783, 0.6783, 0], ["Mo", "4b", 0, 0.5, 0.25], ["N", "4c", 0, 0, 0], ["N", "16l", 0.149, 0.649, 0.3462]], "relaxed_in": "r²SCAN", "starting_structure": "a calculated one from the Open Quantum Materials Database", "slab": {"atoms": 90, "thickness_A": 17.3, "surface_cell": {"a": 6.94, "b": 11.74, "gamma": 90.0}}}, "ground_state": {"method": "r²SCAN", "program": "dft", "energy_above_hull_meV_per_atom": 12, "magnetic_order": "none"}, "notes_on_the_results": {"notes": ["Relaxed in a learned potential, the crystal would itself distort in this face's cell. That may have lowered the surface energy by up to 0.09 J/m², so it isn't given as a value. The slab's free planes may have distorted too, so its other values are less sure.", "The surface stress isn't converged with thickness: a thinner slab gives 1.4 N/m.", "The remaining notes are on the crystal's structure and ground state.", "At its size, the gap in r²SCAN is typically 20 to 40% too narrow, by our tests, and can be under half the real one."]}, "run_times": {"this_property": ["The learned potential PET-OMat, first guess at the structure, which DFT may not use (18 atoms): 9 s on 4 vCPUs (AMD EPYC).", "The learned potential PET-OMat, screening and relaxations of candidate slabs, 3 runs (at most 128 atoms): from 3.2 min (1 face) to 13 min (12 faces) on 16 vCPUs (AMD EPYC), summing to 21 min.", "r²SCAN relaxation in a fixed cell, 6 runs (cell with vacuum): from 29 s (54 atoms, 8 k-points, 5 steps) to 2.2 min (108 atoms, 6 k-points, 8 steps) on 16 vCPUs (AMD EPYC), summing to 7.5 min.", "r²SCAN single point, 10 runs: from 14 s (54 atoms, 6 k-points, cell with vacuum) to 1.9 min (108 atoms, 12 k-points, cell with vacuum) on 16 vCPUs (AMD EPYC), summing to 7.0 min.", "r²SCAN single point, 2 runs (18 atoms): 31 s (108 k-points) and 32 s (150 k-points) on 4 vCPUs (AMD EPYC).", "r²SCAN single point with band energies, 3 runs (cell with vacuum): from 77 s (90 atoms, 15 k-points, bands at 14 k-points) to 2.8 min (108 atoms, 12 k-points, bands at 17 k-points) on 16 vCPUs (AMD EPYC), summing to 6.2 min.", "r²SCAN single point with band energies (18 atoms, 75 k-points, bands at 1 k-point): 13 s on 4 vCPUs (AMD EPYC).", "HSE06 single point with band energies (18 atoms, 75 k-points, bands at 5 k-points): 36 s on 16 vCPUs (AMD EPYC).", "HSE06 single point, 3 runs (6 k-points, cell with vacuum): from 2.0 min (54 atoms) to 4.8 min (72 atoms) on 16 vCPUs (AMD EPYC), summing to 9.3 min.", "Together these used 14 vCPU-hours.", "These runs were for 3 cuts of its faces together."]}}